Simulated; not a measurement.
{"formula": "C8H5BrN2S", "space_group": "P-1", "property": "Bader charges", "method": {"name": "r²SCAN+rVV10, with Bader's analysis of the density", "program": "our DFT code", "known_error": "In our tests on over 100 crystals, our DFT code's and VASP's mean charges of an element differed by 0.01 e in the median, and by about 0.3 e at most, in perchlorates, where our DFT code's match a calculation with all the electrons."}, "notes": ["Sites are numbered by element in the order of the structure's list, and are given only where an element's atoms differ by 0.05 e or more.", "A Bader charge is not an oxidation state: in a salt it's usually smaller, and in an alloy it also counts how the atoms share the space.", "Our own script averages the atoms' charges, and gives any maximum of the density on a bond between two like atoms of a non-metal or metalloid to those atoms.", "The remaining notes are on the crystal's structure and ground state.", "In a crystal of molecules, the gap in r²SCAN+rVV10 was typically 35 to 45% narrower than by G₀W₀ in our tests."], "structure": {"cell": {"a": 5.752, "b": 7.117, "c": 9.875, "alpha": 84.89, "beta": 87.77, "gamma": 78.85}, "sites": [["C", "2i", 0.0002, 0.2657, 0.4571], ["C", "2i", 0.0047, 0.8586, 0.1653], ["C", "2i", 0.0206, 0.6571, 0.7647], ["C", "2i", 0.075, 0.7539, 0.4008], ["C", "2i", 0.079, 0.1543, 0.7012], ["C", "2i", 0.2163, 0.264, 0.2413], ["C", "2i", 0.3086, 0.6809, 0.3614], ["C", "2i", 0.3747, 0.7011, 0.2255], ["H", "2i", 0.112, 0.6004, 0.8577], ["H", "2i", 0.1136, 0.07, 0.9146], ["H", "2i", 0.2622, 0.092, 0.6782], ["H", "2i", 0.4369, 0.6096, 0.4352], ["H", "2i", 0.4445, 0.3561, 0.8061], ["N", "2i", 0.1397, 0.6564, 0.6433], ["N", "2i", 0.2277, 0.7873, 0.1274], ["S", "2i", 0.2928, 0.188, 0.4056], ["Br", "2i", 0.4427, 0.2362, 0.1]], "relaxed_in": "r²SCAN+rVV10", "starting_structure": "a measured one from the Crystallography Open Database"}, "values": {"mean_charges_e": {"C": 0.22, "H": 0.08, "N": -1.27, "S": 0.3, "Br": 0.06}, "charges_of_unlike_sites_e": {"C1": 0.47, "C2": 0.56, "C3": 0.56, "C4": 0.0, "C5": -0.03, "C6": -0.3, "C7": -0.02, "C8": 0.56}, "mean_basin_volumes_Å3": {"C": 9.8, "H": 6.2, "N": 15.9, "S": 23.1, "Br": 33.0}}, "ground_state": {"method": "r²SCAN+rVV10", "program": "our DFT code", "energy_above_hull_meV_per_atom": 333, "magnetic_order": "none"}, "notes_on_the_results": {"notes": ["The remaining notes are on the crystal's structure and ground state.", "Its volume ends 6% smaller than in the measured structure from which it began. The calculation leaves out thermal and zero-point expansion."]}, "run_times": {"this_property": ["Our DFT code, r²SCAN+rVV10 single point with Bader charges (34 atoms, 112 k-points): 12 s on 16 vCPUs (AMD EPYC)."]}}